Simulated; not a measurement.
{"formula": "Ba2SrCaTe4", "space_group": "P2/m", "property": "electronic permittivity and Born charges", "method": {"name": "HSE06 perturbation theory, with the ions held, on the structure from r²SCAN+rVV10", "program": "dft", "known_error": "In our tests of HSE06 on 19 crystals without moments, the electronic permittivity was typically 2% from the measured one, and at worst 35% too low."}, "notes": ["The indices and the reflectance, at normal incidence, hold well below the gap and above the vibrations, and the polarisability is by Clausius and Mossotti's relation. A single permittivity is a mean over directions, and the single index and the reflectance follow from the mean electronic permittivity. The principal indices are listed lowest first, and the birefringence is their spread.", "Tensors have x along a and y in the plane of a and b, and a Born tensor is that of the atom at its site's listed position, with a row for each direction of the field. An element's sites are numbered in the structure's order.", "The structure's stability wasn't tested in HSE06.", "The values leave out spin–orbit coupling.", "The remaining notes are on the crystal's structure and ground state.", "The gap in r²SCAN+rVV10 is typically 20 to 30% too narrow, by our tests.", "With spin–orbit coupling a gap in r²SCAN+rVV10 is usually too narrow, so it needn't be nearer the real one than the gap without."], "caution": "Some of these results are doubtful; see the notes after them.", "structure": {"cell": {"a": 8.278, "b": 4.78, "c": 8.295, "beta": 109.43}, "sites": [["Ba", "1a", 0, 0, 0], ["Ba", "1e", 0.5, 0.5, 0], ["Sr", "1f", 0, 0.5, 0.5], ["Ca", "1g", 0.5, 0, 0.5], ["Te", "2m", 0.2498, 0, 0.7326], ["Te", "2n", 0.2625, 0.5, 0.2711]], "relaxed_in": "r²SCAN+rVV10", "starting_structure": "a calculated one from the Alexandria database"}, "values": {"electronic_permittivity": 5.47, "refractive_index": 2.34, "principal_refractive_indices": [2.335, 2.335, 2.347], "birefringence": 0.012, "reflectance_below_the_gap": 0.161, "electronic_polarisability_Å3_per_formula_unit": 44.2, "electronic_permittivity_tensor": [[5.45, 0, 0], [0, 5.45, 0], [0, 0, 5.51]], "born_charges_e": [{"site": "Ba1", "mean": 2.56, "tensor": [[2.55, 0, 0.03], [0, 2.46, 0], [0.03, 0, 2.67]]}, {"site": "Ba2", "mean": 2.51, "tensor": [[2.39, 0, -0.03], [0, 2.48, 0], [-0.03, 0, 2.66]]}, {"site": "Sr", "mean": 2.35, "tensor": [[2.45, 0, 0.03], [0, 2.38, 0], [0.03, 0, 2.21]]}, {"site": "Ca", "mean": 2.39, "tensor": [[2.4, 0, -0.03], [0, 2.47, 0], [-0.03, 0, 2.29]]}, {"site": "Te1", "mean": -2.44, "tensor": [[-2.47, 0, 0.04], [0, -2.41, 0], [0.04, 0, -2.45]]}, {"site": "Te2", "mean": -2.46, "tensor": [[-2.43, 0, -0.04], [0, -2.48, 0], [-0.04, 0, -2.47]]}]}, "ground_state": {"method": "r²SCAN+rVV10", "program": "dft", "energy_above_hull_meV_per_atom": 21, "magnetic_order": "none"}, "notes_on_the_results": {"notes": ["Those differ slightly, which adds to the error of any difference between the runs, and can by itself fail a check.", "The field's first k-mesh was too coarse, so HSE06's response is from a finer one."]}, "run_times": {"this_property": ["HSE06 single point (8 atoms, 18 k-points): 19 s on 16 vCPUs (Intel Xeon).", "HSE06 DFPT permittivity and Born charges with their ground state (8 atoms, 18 k-points): 18 min on 16 vCPUs (Intel Xeon).", "r²SCAN DFPT permittivity and Born charges with their ground state (8 atoms, 18 k-points): 3.4 min on 4 vCPUs (Intel Xeon).", "r²SCAN DFPT permittivity and Born charges with their ground state (8 atoms, 54 k-points, further k-points of its own for the field's response): 34 s on 16 vCPUs (AMD EPYC).", "HSE06 DFPT permittivity and Born charges with their ground state (8 atoms, 54 k-points, further k-points of its own for the field's response): 5.5 min on 32 vCPUs (Intel Xeon).", "Together these used 8.1 vCPU-hours."]}}